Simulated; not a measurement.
{"material": "amorphous Ti₈₈Sr₁₂ oxide", "nominal_atomic_percent": {"O": 65.28, "Sr": 4.17, "Ti": 30.56}, "how_its_cells_were_made": "The learned potential PET-MAD-S 1.6 cooled 6 melts of about 99 atoms (starting temperature 2900 to 3300 K) at 64 to 73 K/ps, with its pressure corrected to DFT's, to 45% of their starting temperature, and then to 300 K in a few ps. VASP, in r²SCAN+rVV10 without spin, then relaxed each glass's atoms and volume at 0 K. Springs kept the hot anions from pairing. So fast a quench leaves more disorder than a real glass has, and the composition may really crystallise or unmix.", "cell": "Number 4 of 6. One cell's values scatter about the glass's.", "atoms_in_the_cell": {"O": 64, "Sr": 4, "Ti": 30}, "structure": {"method": "A learned potential's quench, last relaxed in r²SCAN+rVV10 by our DFT code.", "cubic_cell_side_angstrom": 10.359, "positions_angstrom": {"O": [[7.67, 9.17, 2.62], [10.16, 9.23, 2.19], [4.21, 5.52, 3.84], [6.07, 8.01, 7.95], [6.5, 2.28, 9.08], [1.65, 4.24, 7.79], [9.7, 9.12, 7.58], [10.11, 1.46, 9.09], [2.22, 10.23, 3.73], [4.31, 3.57, 6.92], [3.2, 1.49, 7.4], [8.92, 1.79, 2.29], [5.89, 6.79, 2.75], [1.73, 6.91, 9.51], [3.45, 8.1, 8.29], [2.76, 7.35, 4.59], [8.81, 3.25, 10.14], [5.99, 0.16, 0.75], [5.77, 7.0, 5.41], [4.53, 3.68, 1.93], [9.37, 0.25, 4.68], [3.91, 9.33, 6.13], [2.68, 8.25, 1.92], [1.43, 4.0, 10.29], [1.05, 6.78, 7.07], [0.46, 8.32, 4.99], [3.91, 6.07, 6.81], [4.81, 0.16, 8.58], [6.11, 1.5, 6.44], [8.47, 2.72, 5.13], [5.06, 7.62, 0.01], [8.5, 7.06, 7.78], [7.19, 9.33, 5.71], [3.32, 6.08, 1.4], [9.84, 5.66, 9.38], [3.78, 5.28, 9.43], [6.96, 4.79, 1.36], [1.36, 10.19, 8.94], [6.67, 2.36, 1.65], [6.83, 0.89, 3.84], [7.27, 10.05, 8.65], [8.63, 0.28, 0.33], [10.11, 8.45, 10.13], [9.55, 4.31, 2.49], [3.97, 2.68, 10.01], [8.35, 7.48, 4.27], [1.3, 0.79, 1.2], [0.47, 6.36, 3.49], [8.66, 1.04, 7.21], [7.37, 4.93, 4.08], [9.67, 5.36, 5.36], [4.85, 8.83, 3.54], [9.2, 3.77, 7.58], [6.7, 4.77, 6.8], [2.08, 3.84, 2.34], [3.97, 1.08, 2.13], [8.82, 6.74, 1.79], [7.35, 8.17, 10.26], [2.08, 4.66, 5.14], [3.32, 9.6, 0.03], [0.77, 2.04, 6.43], [5.24, 3.56, 4.43], [1.65, 9.95, 6.64], [2.78, 2.41, 4.7]], "Sr": [[4.58, 0.83, 4.59], [6.82, 5.85, 9.36], [0.74, 6.03, 1.21], [0.39, 2.21, 3.74]], "Ti": [[8.12, 1.34, 9.03], [5.81, 9.24, 9.76], [9.5, 9.0, 3.86], [8.3, 3.43, 1.49], [4.7, 7.8, 6.77], [0.13, 0.0, 0.06], [8.99, 5.83, 3.52], [6.49, 8.05, 4.04], [10.21, 7.41, 8.4], [2.58, 5.83, 8.16], [8.64, 8.36, 1.09], [0.19, 0.54, 7.43], [3.18, 4.21, 0.55], [2.35, 2.95, 6.5], [5.93, 4.85, 2.9], [8.38, 4.26, 6.09], [3.28, 7.66, 0.07], [7.76, 1.06, 5.44], [10.31, 3.97, 9.09], [7.8, 8.79, 7.35], [2.7, 10.17, 1.8], [5.04, 1.91, 0.9], [7.49, 0.7, 2.12], [3.25, 3.86, 3.65], [5.09, 1.97, 7.83], [3.03, 9.95, 8.11], [1.09, 6.22, 5.17], [3.91, 7.23, 3.03], [5.18, 4.83, 5.83], [2.13, 9.08, 5.08]]}}, "density": {"method": "The volume that VASP's r²SCAN+rVV10 gave after the learned potential's quench.", "known_error": "It was 4% from the measured density (root mean square) in 45 oxide glasses and dense films.", "g_per_cm3": 4.2}, "thermal_conductivity": {"method": "Calculated by the harmonic theory of Allen and Feldman, in r²SCAN+rVV10 without spin, by our plane-wave PAW DFT code. That relaxed the cell's atoms again at its volume, to 0.003 eV/Å, and found its force constants by perturbation theory, at 500 eV and Γ. They were interpolated to 4×4×4 wavevectors, with the long-ranged forces of the Born charges. A mode's diffusivity sums its couplings to the others by the heat flux, and we gave that sum's delta function a Gaussian's standard deviation of 1.2 meV, which is four spacings of the lower half of the modes. The modes have Bose–Einstein statistics, and the structure is frozen at every temperature. Anharmonicity, the long free paths of sound waves, any electrons' heat and a film's interfaces are left out.", "known_error": "It usually reads low, and it failed its check on films. For about 55 bulk oxide glasses at room temperature, it gave a median 0.8 of the measured value, and 0.65 to 1.1 for eight in ten. About a quarter of those were measured as diffusivities, which we multiplied by our own heat capacities. For 19 oxide and nitride films the median was 0.8 too, but that range was 0.5 to 1.6, and it predicted the changes between one laboratory's films no better than assuming none. In–Zn and In–Ga–Zn oxides read 0.45 to 0.75, and no oxide of Hf or Zr could be checked. Other temperatures are nearly unchecked, and the cold values can be much lower still, as Si₃N₄'s was at 100 K.", "cautions": ["Some of these results are doubtful; see the notes after them."], "at_300_k_w_per_m_k": 1.18, "along_x_y_and_z_at_300_k_w_per_m_k": [1.26, 1.08, 1.21], "by_temperature_w_per_m_k": {"100 K": 0.537, "150 K": 0.786, "200 K": 0.966, "250 K": 1.09, "300 K": 1.18, "400 K": 1.3, "500 K": 1.36, "600 K": 1.4}, "notes_on_the_results": {"cautions": ["In this cell, some interpolated modes away from Γ are imaginary, and are left out.", "In this cell, halving or doubling the Gaussian changes the value at 100 K by 12%."]}}, "dielectric_response": {"method": "Perturbation theory in r²SCAN+rVV10 by our DFT code, on a shifted 2×2×2 mesh, with the ions' part from the harmonic modes at Γ. One soft mode can dominate that part in a cell.", "known_error": "These weren't themselves checked against measurements. In 356 oxide cells both constants were a median 2% above those of a method in VASP, whose static constant erred by about 25% against measured oxides. That one was 1.6 to 1.8 times too high for five of nine films with much La or Zr, and only 0.4 to 0.6 of the four highest measured constants, those of Nb₂O₅, SrTa₂O₆, LaLuO₃ and a bismuth borate.", "electronic_dielectric_constant": 5.52, "static_dielectric_constant": 33.6, "mean_born_charges_e": {"O": -2.63, "Sr": 2.75, "Ti": 5.24}}, "run_times": ["r²SCAN+rVV10 relaxation, perturbation theory with a field and Allen–Feldman sums in our DFT code (98 atoms): 496 s on 16 vCPUs (AMD EPYC)."]}